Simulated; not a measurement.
{"formula": "NdGeSi", "space_group": "Imma", "property": "electric field gradients and quadrupole couplings", "method": {"name": "r²SCAN", "program": "our DFT code", "known_error": "In our tests on 74 crystals, 83 quadrupole couplings of various elements lay typically 10% from the measured ones, and within 25% four times in five, though small ones can be far off."}, "notes": ["The gradients are for atoms at rest. Vzz is the tensor's principal value of largest size. A coupling is the size of eQVzz/h, for the isotope's tabulated quadrupole moment Q (Stone, IAEA, INDC(NDS)-0833, 2021).", "In our tests on five metals of lanthanides with 4f in the core, each relaxed in both codes, our DFT code's and VASP's gradients at atoms other than the lanthanide and Pt differed by up to a quarter, and small ones and their asymmetries by more.", "Any hyperfine field from the 4f moments of Nd is left out.", "The remaining notes are on the crystal's structure and ground state.", "Nd is calculated as trivalent, with its 4f electrons held in the core, so their moment and levels are left out. Its PAW file is pslibrary's, regenerated with an added f projector that was set by agreement with VASP."], "caution": "Some of these results are doubtful; see the notes after them.", "values": {"sites": {"Nd": {"Vzz_1e21_V_per_m2": null}, "Ge": {"Vzz_1e21_V_per_m2": -10.2, "asymmetry": 0.49, "Vzz_axis": "along b", "isotope": "73Ge", "quadrupole_coupling_size_MHz": 48.5, "highest_NQR_line_MHz": 7.92}, "Si": {"Vzz_1e21_V_per_m2": -2.36, "asymmetry": 0.14}}}, "structure": {"cell": {"a": 4.13, "b": 4.154, "c": 15.282}, "sites": [["Nd", "4e", 0, 0.25, 0.1211], ["Ge", "4e", 0, 0.25, 0.7005], ["Si", "4e", 0, 0.25, 0.5372]], "relaxed_in": "r²SCAN", "starting_structure": "a calculated one from the Materials Project"}, "ground_state": {"method": "r²SCAN", "program": "our DFT code", "energy_above_hull_meV_per_atom": 56, "magnetic_order_without_4f_moments": "none"}, "repeats": [{"of": "a calculation of field gradients", "report": ["Where the record gives no value, any figure that this repeat has for it isn't a value either.", "Electric field gradients at Ge, by VASP in r²SCAN, for the crystal at rest. Vzz is the tensor's principal value of largest size, in 10²¹ V/m², and η its asymmetry. C_Q is the size of eQVzz/h, for ⁷³Ge, which has spin 9/2 and Q = −196 mb. Every atom is held where it was in our DFT code's calculation of the field gradients.", "Ge: Vzz = −9.79 along b and η = 0.49, so ⁷³Ge has C_Q = 46.4 MHz and its highest NQR line at 7.58 MHz.", "Vzz at other sites: Nd +4.91 (with η = 0.85, so of unsure sign), Si −2.28. Vzz at Nd is unsure, since the 4f electrons are frozen as a round shell, which leaves out their own gradient.", "In our tests in r²SCAN, gradients of over 10²¹ V/m² differed between the two codes by 2.5% in the median, and by 14% or more at one site in ten.", "The f projector that our DFT code uses for Nd was set by agreement with VASP, so the two codes aren't wholly independent here.", "The number of sites follows from the structure, which the repeat holds, so it isn't checked."]}], "notes_on_the_results": {"notes": ["In 10²¹ V/m², Vzz comes out as +4.91 (asymmetry 0.85) at Nd. That isn't given as a value, since the 4f electrons are frozen as a round shell, which leaves out their own gradient.", "By Löwdin's projections, Ge's p orbital along the axis of Vzz holds 1.12 electrons, and the two across it 0.86 each on average. These counts move charge from anions to cations, so they compare only between sites with like neighbours, and to about 0.03 electron. In our tests such counts followed large changes of a gradient, but not always those of about 10%.", "At Si, a coarser mesh of k-points may change the gradient by up to a quarter, or by 0.04 × 10²¹ V/m² where it is small.", "Where the asymmetry is near 1, Vzz's sign and axis say little."]}, "run_times": {"this_property": ["Our DFT code, r²SCAN single point with electric field gradients, 2 runs (6 atoms): 9 s (1,728 k-points) and 14 s (3,087 k-points) on 16 vCPUs (AMD EPYC).", "Our DFT code, r²SCAN single point (6 atoms, 720 k-points): 20 s on 4 vCPUs (AMD EPYC).", "Together these used 7.5 vCPU-minutes."]}}